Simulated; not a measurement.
{"formula": "Y3SeS2", "space_group": "P-3m1", "property": "orbital make-up of the electronic states", "method": {"name": "r²SCAN, with Löwdin's projections of the states", "program": "our DFT code", "known_error": "In our tests on 61 crystals, our DFT code and VASP agreed within 0.05 eV on a centre and 1 point on a share nine times in ten, but another choice of orbitals often changes a share by 10 to 60% of itself, and typically moves a centre by 0.1 eV, or by 0.3 for an early metal's d and 0.7 for a metal's p."}, "notes": ["Our DFT code projects the states on free atoms' orbitals, made orthogonal by Löwdin's method, and our own script averages over energy, so counts and shares are approximate.", "A shell's centre is the mean energy of the middle 80% of its filled states, over all its element's atoms, and its marks are the means around their 10% and 90% points. Its count includes its share of the bonds, so a formally empty shell has one too.", "Energies are from the Fermi level, and states are counted down to −17 eV. A shell may have gaps between its marks, so its centre is a mean and needn't be a level. Weight in a distant band can pull a mark far out, and the centre too.", "Densities of states are of both spins, and are converged to about 5%, except beside narrow peaks and in dips. Those at the Fermi level are averaged over about 0.1 eV, so beside a steep edge they take in its tail.", "The rest of the states lies in shells that aren't named, such as most elements' outer s, or in no orbital, as between the atoms. Most metals' empty p shells aren't projected on, so their neighbours' counts and shares take in part of that weight.", "The d shell of Y is wide enough to take in part of the neighbours' states, so its weight in the filled states and at the Fermi level can be too high.", "These states are calculated without spin–orbit coupling, which would split Se 4p."], "values": {"filled_shells": {"Y 4d": {"electrons_per_atom": 2.2, "centre_eV": null, "lower_mark_eV": null, "upper_mark_eV": -0.3}, "Se 4p": {"electrons_per_atom": 4.6, "centre_eV": -5.17, "lower_mark_eV": -6.5, "upper_mark_eV": -4.2}, "S 3p": {"electrons_per_atom": 4.6, "centre_eV": -5.65, "lower_mark_eV": -6.7, "upper_mark_eV": -4.7}}, "states_at_the_fermi_level_per_eV_per_atom": 0.48, "mean_states_per_eV_per_atom_in_ranges_from_the_fermi_level": {"−1.5 to 0 eV": 0.29, "−0.3 to 0 eV": 0.45, "0 to 0.3 eV": 0.48, "0 to 1.5 eV": 0.61}, "shares_at_the_fermi_level_percent": {"Y 4d": 83, "S 3p": 5, "Se 4p": 3, "the rest": 9}, "states_at_the_fermi_level_per_eV_per_atom_of_its_element": {"Y 4d": 0.79, "Se 4p": 0.077, "S 3p": 0.077}}, "structure": {"cell": {"a": 3.957, "c": 9.736}, "sites": [["Y", "1a", 0, 0, 0], ["Y", "2d", "1/3", "2/3", 0.318], ["Se", "1b", 0, 0, 0.5], ["S", "2d", "1/3", "2/3", 0.8385]], "relaxed_in": "r²SCAN", "starting_structure": "a calculated one from the Open Quantum Materials Database"}, "ground_state": {"method": "r²SCAN", "program": "our DFT code", "energy_above_hull_meV_per_atom": 13, "magnetic_order": "none"}, "notes_on_the_results": {"notes": ["Part of Y 4d lies far down, among the s bands, which pull its lower mark down to −11.4 eV, and can pull its centre too, which comes out at −4.04 eV, so neither is given as a value.", "Within 1.5 eV of the Fermi level the density of states, per eV and atom and averaged over about 0.1 eV, is highest (0.81) at the upper end of that range. Within 1.5 eV of the Fermi level it is lowest (0.17) at the lower end of that range."]}, "run_times": {"this_property": ["Our DFT code, r²SCAN single point with density of states (6 atoms, 400 k-points, 2,527-point k-mesh for the density of states): 9 s on 16 vCPUs (AMD EPYC)."]}}